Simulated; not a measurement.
{"material": "amorphous Si₅₀Ca₂₉B₂₁ oxynitride with 13% N", "nominal_atomic_percent": {"B": 8.38, "Ca": 11.57, "N": 7.81, "O": 52.3, "Si": 19.94}, "how_its_cells_were_made": "The learned potential PET-MAD-S 1.6 cooled 6 melts of about 99 atoms (starting temperature 3900 to 4400 K) at 110 to 120 K/ps, with its pressure corrected to DFT's, to 45% of their starting temperature, and then to 300 K in a few ps. VASP, in r²SCAN+rVV10 without spin, then relaxed each glass's atoms and volume at 0 K. Springs kept the hot anions from pairing. So fast a quench leaves more disorder than a real glass has, and the composition may really crystallise or unmix.", "cell": "Number 3 of 6. One cell's values scatter about the glass's.", "atoms_in_the_cell": {"B": 9, "Ca": 11, "N": 7, "O": 52, "Si": 19}, "structure": {"method": "A learned potential's quench, last relaxed in r²SCAN+rVV10 by our DFT code.", "cubic_cell_side_angstrom": 10.848, "positions_angstrom": {"B": [[6.35, 6.04, 8.69], [1.29, 7.71, 10.05], [5.33, 7.45, 10.32], [9.91, 3.5, 8.87], [7.34, 4.49, 10.33], [6.48, 8.4, 7.98], [4.85, 10.39, 7.19], [5.45, 9.68, 0.84], [5.38, 5.27, 6.45]], "Ca": [[6.7, 2.96, 8.06], [5.76, 4.33, 3.68], [10.47, 0.38, 3.04], [8.92, 7.76, 9.43], [0.09, 5.94, 6.56], [2.04, 0.55, 6.55], [10.03, 0.79, 8.85], [7.4, 8.24, 2.23], [2.22, 0.13, 10.59], [4.26, 4.23, 0.11], [3.53, 7.1, 8.23]], "N": [[5.61, 5.25, 7.82], [5.9, 9.46, 7.19], [0.49, 7.85, 0.37], [2.3, 8.74, 6.66], [6.0, 7.51, 8.96], [3.85, 2.0, 9.92], [10.6, 4.66, 8.53]], "O": [[5.77, 8.31, 0.44], [7.84, 4.05, 3.33], [0.14, 5.22, 0.35], [8.49, 10.03, 9.65], [6.07, 2.45, 6.02], [0.33, 10.6, 0.93], [4.26, 7.61, 5.2], [7.72, 8.13, 7.32], [4.36, 3.28, 2.13], [6.28, 3.71, 10.23], [0.2, 8.91, 2.92], [4.51, 10.36, 10.79], [9.71, 2.58, 1.99], [10.72, 7.72, 7.98], [0.86, 1.39, 4.8], [8.95, 2.79, 8.23], [8.42, 10.18, 3.11], [1.46, 1.45, 8.82], [3.15, 0.76, 2.25], [4.51, 0.25, 6.06], [4.95, 9.62, 2.22], [10.4, 3.66, 4.21], [1.88, 2.92, 2.97], [6.39, 0.82, 9.41], [2.35, 5.61, 7.18], [8.91, 7.07, 0.88], [8.36, 1.44, 0.12], [4.43, 6.48, 10.43], [4.14, 10.74, 8.31], [10.83, 6.36, 2.65], [4.33, 4.62, 5.77], [6.23, 0.69, 4.06], [3.04, 2.98, 7.45], [8.03, 10.49, 5.71], [1.77, 8.81, 9.32], [0.32, 10.31, 7.53], [6.74, 10.37, 0.87], [5.81, 6.63, 3.09], [6.77, 8.39, 4.76], [3.01, 9.66, 4.12], [10.33, 2.81, 10.15], [7.43, 5.64, 9.5], [1.75, 3.91, 5.39], [1.67, 6.47, 9.59], [8.39, 4.19, 0.31], [8.76, 1.66, 4.18], [2.14, 3.97, 9.81], [2.44, 9.25, 1.55], [3.99, 2.06, 4.38], [6.21, 5.94, 5.55], [10.09, 7.37, 5.01], [1.8, 7.33, 4.3]], "Si": [[2.59, 2.59, 8.99], [2.88, 4.3, 6.48], [3.38, 2.27, 2.87], [7.81, 0.32, 4.19], [0.97, 8.87, 7.71], [5.69, 7.15, 4.57], [7.23, 9.16, 6.11], [0.23, 7.47, 3.81], [9.19, 2.79, 0.46], [1.0, 2.92, 4.36], [0.8, 9.15, 1.42], [7.52, 0.16, 10.46], [0.86, 5.02, 9.74], [9.07, 3.11, 3.45], [10.4, 6.54, 1.1], [5.27, 1.41, 5.17], [3.45, 10.02, 2.6], [2.79, 8.33, 5.12], [4.78, 0.66, 9.65]]}}, "density": {"method": "The volume that VASP's r²SCAN+rVV10 gave after the learned potential's quench.", "known_error": "It was 4% from the measured density (root mean square) in 45 oxide glasses and dense films.", "g_per_cm3": 2.6}, "thermal_conductivity": {"method": "Calculated by the harmonic theory of Allen and Feldman, in r²SCAN+rVV10 without spin, by our plane-wave PAW DFT code. That relaxed the cell's atoms again at its volume, to 0.003 eV/Å, and found its force constants by perturbation theory, at 500 eV and Γ. They were interpolated to 4×4×4 wavevectors, with the long-ranged forces of the Born charges. A mode's diffusivity sums its couplings to the others by the heat flux, and we gave that sum's delta function a Gaussian's standard deviation of 1.5 meV, which is four spacings of the lower half of the modes. The modes have Bose–Einstein statistics, and the structure is frozen at every temperature. Anharmonicity, the long free paths of sound waves, any electrons' heat and a film's interfaces are left out.", "known_error": "It usually reads low, and it failed its check on films. For about 55 bulk oxide glasses at room temperature, it gave a median 0.8 of the measured value, and 0.65 to 1.1 for eight in ten. About a quarter of those were measured as diffusivities, which we multiplied by our own heat capacities. For 19 oxide and nitride films the median was 0.8 too, but that range was 0.5 to 1.6, and it predicted the changes between one laboratory's films no better than assuming none. In–Zn and In–Ga–Zn oxides read 0.45 to 0.75, and no oxide of Hf or Zr could be checked. Other temperatures are nearly unchecked, and the cold values can be much lower still, as Si₃N₄'s was at 100 K.", "at_300_k_w_per_m_k": 0.795, "along_x_y_and_z_at_300_k_w_per_m_k": [0.748, 0.785, 0.851], "by_temperature_w_per_m_k": {"100 K": 0.416, "150 K": 0.567, "200 K": 0.669, "250 K": 0.741, "300 K": 0.795, "400 K": 0.868, "500 K": 0.915, "600 K": 0.945}}, "dielectric_response": {"method": "Perturbation theory in r²SCAN+rVV10 by our DFT code, on a shifted 2×2×2 mesh, with the ions' part from the harmonic modes at Γ. One soft mode can dominate that part in a cell.", "known_error": "These weren't themselves checked against measurements. In 356 oxide cells both constants were a median 2% above those of a method in VASP, whose static constant erred by about 25% against measured oxides. That one was 1.6 to 1.8 times too high for five of nine films with much La or Zr, and only 0.4 to 0.6 of the four highest measured constants, those of Nb₂O₅, SrTa₂O₆, LaLuO₃ and a bismuth borate.", "electronic_dielectric_constant": 2.65, "static_dielectric_constant": 6.87, "mean_born_charges_e": {"B": 2.11, "Ca": 2.36, "N": -2.0, "O": -1.74, "Si": 3.13}}, "run_times": ["r²SCAN+rVV10 relaxation, perturbation theory with a field and Allen–Feldman sums in our DFT code (98 atoms): 329 s on 16 vCPUs (AMD EPYC)."]}